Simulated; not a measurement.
{"formula": "Ba2SrUO6", "space_group": "R-3", "property": "refractive index and optical absorption", "method": {"name": "r²SCAN by independent particles, moved to HSE06's gap, without excitons, local fields, phonons or spin–orbit coupling", "program": "dft", "known_error": "In our tests on 54 crystals with direct gaps over 1.2 eV, it missed the refractive index measured below the gap by 3% on average, while Abbe numbers were about a quarter too high, and absorption near the edge was often only half the measured."}, "notes": ["The onsets share the error of HSE06's gap. In our three tests on gaps that end in an empty f level, HSE06 without spin–orbit coupling lay 0 to 1.1 eV above the measured optical gap.", "Coordinates of k are in the reciprocal axes of the conventional cell.", "The remaining notes are on the crystal's structure and ground state.", "A real form can lie above another if it is made at high pressure or temperature. DFT can also misrank two forms, as r²SCAN puts rutile above anatase, and hcp Co above bcc.", "Where empty 5f levels set the gap, that in r²SCAN can be far narrower than a hybrid functional's, and we haven't tested it against measurement.", "With spin–orbit coupling a gap in r²SCAN is usually too narrow, so it needn't be nearer the real one than the gap without."], "caution": "Some of these results are doubtful; see the notes after them.", "structure": {"cell": {"a": 6.331, "c": 15.067}, "sites": [["Ba", "6c", 0, 0, 0.2539], ["Sr", "3a", 0, 0, 0], ["U", "3b", 0, 0, 0.5], ["O", "18f", 0.0352, 0.4366, 0.246]], "relaxed_in": "r²SCAN", "starting_structure": "a calculated one from the Materials Project"}, "values": {"refractive_index_at_long_wavelengths": 1.93, "electronic_permittivity": 3.72, "refractive_index_at_589_nm": 1.96, "refractive_index_at_589_nm_by_polarisation": {"across c": 1.97, "along c": 1.95}, "birefringence_at_long_wavelengths": 0.024, "birefringence_at_589_nm": 0.025, "abbe_number": 36, "onset_of_direct_absorption_at_1_per_μm_eV": 4.81, "onset_above_band_gap_eV": 0.59, "onset_of_direct_absorption_at_10_per_μm_eV": 5.18, "direct_absorption_at_589_nm_per_μm": 0, "efficiency_of_an_ideal_solar_cell_0.5_μm_thick_by_direct_absorption_percent": 0.0}, "ground_state": {"method": "r²SCAN", "program": "dft", "energy_above_hull_meV_per_atom": 7, "magnetic_order": "none"}, "notes_on_the_results": {"notes": ["Every transition is moved up by 1.68 eV, which makes the least direct gap 4.22 eV, as in HSE06. That is also its band gap.", "The transition across r²SCAN's least direct gap, at the zone-boundary point k = (0, 0.5, 1), is forbidden or nearly so: its Kane energy 2|p|²/m is under 0.01 eV. No transition at that point up to 3.0 eV higher has a mean Kane energy of 1 eV.", "Direct absorption that is under 1 per μm, but can still matter in a thick piece, begins at the least direct gap of 4.22 eV.", "Some polarisation reaches 1 per μm at 4.78 eV, and at 4.90 eV all of them do, a spread of 0.12 eV. By axis, it is first reached at 4.78 eV across c and 4.90 eV along c.", "Up to 11 eV, the mean ε₂, smoothed, has peaks of 3.8 at 5.8 eV, 2.4 at 6.8 eV, 5.2 at 7.8 eV and 6.2 at 9.3 eV.", "With an empty 5f shell, the real absorption can begin far under HSE06's gap. UO₃'s begins about 1 eV under it (Wei et al., Chem. Sci. 16, 6744, 2025), and uranyl salts absorb from 2.5 eV (Skrodzki et al., Sci. Rep. 8, 11629, 2018), though our HSE06 gives UO₂F₂ a gap of 5.0 eV. If p, d or f levels of uranium form a band edge, spin–orbit coupling mixes them, which can brighten a weak or forbidden transition, though not one that parity forbids, and can shrink the spread between polarisations. r²SCAN misplaces the f levels of uranium, so the transitions from or to them are unreliable.", "Spin–orbit coupling, which is left out, narrows the least direct gap by 0.31 eV, and may move the onsets by as much.", "The remaining notes are on the crystal's structure and ground state.", "The crystal lies 7 meV per atom above another structure of this formula, one from the Materials Project in space group P2_1/c."]}, "run_times": {"this_property": ["HSE06 single point with band energies (10 atoms, 4×4×4 k-mesh, bands at 1 k-point): 19 s on 16 vCPUs (AMD EPYC).", "r²SCAN single point with independent-particle optics, 2 runs (10 atoms, 98 k-points): 8 s (1 k-point for the optics, 45 empty bands) and 3.5 min (63 empty bands) on 4 vCPUs.", "Together these used 19 vCPU-minutes."]}}